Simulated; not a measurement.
{"formula": "Mn2PtO6", "space_group": "P321", "property": "band gap", "method": {"name": "HSE06, without phonons or spin–orbit coupling, but for the values that name the coupling", "program": "dft", "known_error": "In our tests on 44 magnetic insulators of 3d metals, HSE06 missed the measured gap, mostly an edge of absorption, by 0.7 eV on average, and was usually too wide."}, "notes": ["The least direct gap is taken within one spin.", "That is with the moments along c, and is only an estimate, since a magnet's band edges may be other states in the two methods.", "The remaining notes are on the crystal's structure and ground state.", "r²SCAN+U can choose the wrong magnetic order, or give one to a crystal that really has none."], "values": {"band_gap_eV": 1.7, "gap_type": "indirect", "valence_top_at": "K", "conduction_bottom_at": "M", "least_direct_gap_eV": 1.75, "least_direct_gap_at": "M", "band_gap_with_spin_orbit_eV": 1.68, "sizes_of_the_largest_moments_within_atomic_spheres_μB": {"Mn": 2.62}}, "structure": {"cell": {"a": 8.405, "c": 4.26}, "sites": [["Mn", "3e", 0.3487, 0, 0], ["Mn", "3f", 0.6822, 0, 0.5], ["Pt", "1a", 0, 0, 0], ["Pt", "2d", "1/3", "2/3", 0.492], ["O", "6g", 0.1064, 0.231, 0.2404], ["O", "6g", 0.1029, 0.5662, 0.2469], ["O", "6g", 0.2198, 0.7836, 0.738]], "relaxed_in": "r²SCAN+U (U = 1.7 eV on Mn)", "starting_structure": "a calculated one from the Alexandria database"}, "ground_state": {"method": "r²SCAN+U", "program": "dft", "energy_above_hull_meV_per_atom": 69, "band_gap_eV": 0.63, "band_gap_with_spin_orbit_eV": 0.62, "magnetic_order": "ferrimagnetic"}, "notes_on_the_results": {"notes": ["At their nearest, the two edges' k-points lie 0.25 Å⁻¹ apart.", "Both edges belong to the spin of the positive moments.", "The gap with spin–orbit coupling is HSE06's, less the 0.02 eV that the coupling takes from the gap in r²SCAN+U on this structure.", "The remaining notes are on the crystal's structure and ground state.", "Its opposed Mn moments are equal, as in an antiferromagnet, and it counts as ferrimagnetic only because no symmetry relates their sites."]}, "run_times": {"this_property": ["HSE06 single point with band energies (27 atoms, 36 k-points, bands at 5 k-points, spin-polarised): 1.9 min on 16 vCPUs (AMD EPYC)."]}}